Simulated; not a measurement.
{"property": "formation energy and charge levels of a defect in a 2D semiconductor or insulator", "host": "monolayer WSe₂ (2H)", "formula": "WSe2", "defect": "vanadium (V) on a site of W beside F on a site of Se", "symbol": "V_W–F_Se", "series": ["Atoms on a site of W, beside F on a site of Se, in monolayer WSe₂, with what is put in changing", "Monolayers with V on the site of a cation beside F on the site of an anion, with the host changing"], "method": "Plane-wave PAW DFT in our DFT code, on a free-standing monolayer that repeats only in its plane, with no symmetry and no vibrations. r²SCAN+rVV10 made 83 rough relaxations in a cell of 48 sites at one k-point, from different sites, remade bonds, random moves and net spins, and from the lowest neutral shapes among 120 relaxations in a learned potential. The search had no starts from the learned potential PET-MAD. In 3,051 other cases its starts gave a neutral form over 0.1 eV (4% of a typical gap) below the other first starts' in 1.0%, and such a form of another defect in 2.4%. That test covered only neutral states. r²SCAN+rVV10 relaxed the lowest few at each charge in the main cell of 108 sites at Γ, and HSE06, which has no dispersion here, relaxed the lowest few of those, and each charge's shape at the next. r²SCAN+rVV10 also tried HSE06's lowest. rev-vdW-DF2 relaxed only r²SCAN+rVV10's lowest, or failing that HSE06's. Each of these three functionals has its own lattice, which is held. Forces were brought under 0.025 eV/Å. The charges from −2 to +2 were tried. The screened hybrid is a single point on HSE06's structure. It is r²SCAN with a share of exact exchange that follows the sheet's calculated screening, from 6% at short range to 100% at long range. Spin–orbit coupling is only in the values that name it, which are single points with any moment along the normal. Each listed charge's lowest state in the main cell was tested by our DFT code's search for lower electronic states. A charged cell is corrected to a lone defect by our own form of the dielectric-slab correction (after Komsa and others, Phys. Rev. X 4, 031044), with r²SCAN+rVV10's static polarisabilities and the far atoms' potentials.", "lab_check_and_known_error": "This kind missed its lab check for levels, sites and ionisation energies, and passed it for the type of doping. The levels were measured by tunnelling in Mo and W dichalcogenides on substrates, while these sheets are free, and are themselves uncertain by 0.1 to 0.35 eV. With spin–orbit shifts added, HSE06's one-electron levels missed 21 measured depths by 0.30 eV on average (14% of the gap, against a mark of 10%), mostly by being shallower, and ordered 87% of clearly different pairs rightly. Its charge transition levels missed 12 by 0.29 eV (15%), the screened hybrid's by 0.27 (14%), and both ordered only 55% rightly. HSE06 had the measured type of doping in 24 of 26 cases, and the site, shape or spin in 10 of 14, some of them measured on thicker crystals, and two hosts' ionisation energies missed by 3% on average. Before doubtful measurements were set aside those were 25 of 29, 10 of 15 and, for three hosts, 6%. No formation energy was checked against a measurement. In r²SCAN+rVV10, and mostly in Mo and W dichalcogenides, a cell about twice as large moved formation energies and levels by 0.02 eV on average (under 1% of the mean energy or gap), though a shallow carrier's can move by 0.2. In that functional VASP repeated 49 formation energies to 0.02 eV on average (0.7% of their mean size), and 99 levels to under 0.01 eV (0.3% of the gap). In 59 cases from across this kind, a search with three times the starts found an HSE06 state that was over 0.1 eV lower (4% of a typical gap) at 10 of 195 charges, by up to 0.85 eV, though at none in a Mo or W dichalcogenide.", "definitions": "A defect counts as named while its guests stay near their sites and no other atom leaves its own by most of a bond. Other defects of the same atoms, such as swaps, weren't searched in full. Charge transition levels are thermodynamic, between the lowest shapes and spins found at each charge, and include the weakly screened energy of charging a sheet in vacuum. Of the band gaps, only the screened hybrid's and G₀W₀'s have that energy too, so a level just beyond another method's edge (a negative depth) can be inside a free sheet's gap. The screened hybrid's depths can be a few tenths of an eV too large, as its gap is mostly wider than G₀W₀'s and lacks spin–orbit coupling. A substrate or a dielectric would narrow the gap, and make donors and acceptors shallower. A carrier spreads over the cell if its mean weight on the outer half of the atoms is over 60% of that on all. A charge that is only such a carrier isn't counted, and a method that doesn't hold a charge has no value for its levels. A defect that is positive at mid-gap acts as a donor, and one that is negative as an acceptor, while a neutral one may still be a deep trap. There two charges are given where a level lies within 0.1 eV, and a neutral defect's spread carrier counts as given up. The screening length is 2π times the in-plane polarisability. One-electron levels are Kohn–Sham eigenvalues above that method's valence band, aligned by the far atoms with no charge correction. They're among the ten bands on either side of the last filled one, less those that spread over the cell. Without spin or spin–orbit coupling each holds two electrons. HSE06's solid reservoirs have r²SCAN+rVV10's cells, which are scaled to its own minimum unless they hold layers, chains or molecules. In a limit that is rich in one of the host's elements, the monolayer sets the other's, and no further compound is considered. A method in which the monolayer is unstable against its elements has no such limits. Heights count from the bent sheet, and nearest atoms are in Å from the defect's middle, with z along the normal. Moments are Hirshfeld's. A small v is a vacancy.", "notes": ["HSE06 suits metals poorly, so its formation energies that rest on metallic vanadium are less sure, though the levels don't rest on that. In HSE06, r²SCAN+rVV10 and rev-vdW-DF2 that metal has a cohesion of about 3.5, 4.9 and 5.6 eV an atom.", "V_W–F_Se(0) has opposed moments in HSE06, which favours them, so it may be a broken-symmetry stand-in for the true spin state. Its largest moment is 1.0 μB there, and 0.0 in r²SCAN+rVV10.", "At the charge +2, r²SCAN+rVV10 didn't hold a further hole at the defect.", "At the charge +1, r²SCAN+rVV10's lowest state spreads a carrier over the cell, and the one that would count has an excited spin, higher than HSE06's, so that method's values and those of the runs that start from it are left out.", "In HSE06 the level to the charge -2 lies well inside the conduction band, and isn't listed."], "host_values": {"lattice_constants_Å": {"HSE06": [3.287], "r²SCAN+rVV10": [3.299], "rev-vdW-DF2": [3.304]}, "bonds_in_HSE06_Å": {"W–Se": [2.52]}, "band_gap_eV": {"HSE06": 2.08, "screened hybrid": 2.58, "r²SCAN+rVV10": 1.7, "rev-vdW-DF2": 1.6, "r²SCAN+rVV10 with spin–orbit coupling": 1.41, "G₀W₀ from r²SCAN, on HSE06's structure": 2.35}, "valence_band_from_the_vacuum_eV": {"HSE06": -5.47, "screened hybrid": -5.77, "r²SCAN+rVV10": -5.34, "rev-vdW-DF2": -5.31, "r²SCAN+rVV10 with spin–orbit coupling": -5.09}, "static_screening_length_in_r²SCAN+rVV10_Å": 44.1, "formation_energy_eV_per_formula_unit": {"HSE06": -1.94, "r²SCAN+rVV10": -1.62, "rev-vdW-DF2": -1.48}}, "formation_energy_when_neutral_eV": {"from non-magnetic bcc V, F₂ gas, bcc W and solid Se (P3_121)": {"HSE06": -1.98, "r²SCAN+rVV10": -2.39, "rev-vdW-DF2": -2.15}, "on the two limits": "They are lower bounds, since a guest's own compounds with the host's elements may form first, which can raise them by several eV.", "W-rich, with V from non-magnetic bcc V and F from F₂ gas": {"HSE06": -2.95, "r²SCAN+rVV10": -3.2, "rev-vdW-DF2": -2.89}, "Se-rich, with V from non-magnetic bcc V and F from F₂ gas": {"HSE06": -3.93, "r²SCAN+rVV10": -4.01, "rev-vdW-DF2": -3.63}}, "energy_to_part_it_into_its_two_neutral_defects_eV": {"HSE06": 1.63, "r²SCAN+rVV10": 1.56, "rev-vdW-DF2": 1.52}, "charge_with_the_Fermi_level_at_mid_gap": {"HSE06": "0", "screened hybrid": "0"}, "charges_stable_within_the_gap": {"HSE06": [0, -1], "screened hybrid": [0, -1]}, "charge_transition_levels": [{"transition": "(+1/0)", "caution": "Some of these results are doubtful; see the notes after them.", "from_the_vacuum_eV": {"HSE06": -5.68}, "above_the_valence_band_eV": {"HSE06": -0.21}, "below_the_conduction_band_eV": {"HSE06": 2.28}, "notes_on_the_results": {"caution": ["The defect overlaps its images, so this value depends on the cell's size."]}}, {"transition": "(0/-1)", "from_the_vacuum_eV": {"HSE06": -4.15, "screened hybrid": -4.01, "r²SCAN+rVV10": -3.93, "rev-vdW-DF2": -3.78, "r²SCAN+rVV10 with spin–orbit coupling": -3.93}, "above_the_valence_band_eV": {"HSE06": 1.33, "screened hybrid": 1.75, "r²SCAN+rVV10": 1.41, "rev-vdW-DF2": 1.54, "r²SCAN+rVV10 with spin–orbit coupling": 1.16}, "below_the_conduction_band_eV": {"HSE06": 0.75, "screened hybrid": 0.82, "r²SCAN+rVV10": 0.29, "rev-vdW-DF2": 0.06, "r²SCAN+rVV10 with spin–orbit coupling": 0.25}}], "agreement_of_the_methods": "HSE06, r²SCAN+rVV10 and rev-vdW-DF2 agree on the sign of the formation energy from the elements, and span 0.41 eV, or 17% of the largest. HSE06 and screened hybrid agree on its charge at mid-gap. From the vacuum, the 4 functionals' (0/-1) levels span 0.37 eV, or 18% of HSE06's gap.", "states": [{"charge": 1, "method": "HSE06", "net_spin_μB": 1, "structure": "One V lies 0.06 Å along the normal from a site of W, with 1 F at 2.23 Å, 5 Se at 2.45, 2.48 (×2) and 2.50 (×2) Å and 6 W at 3.24 (×2), 3.29 (×2) and 3.31 (×2) Å. One F lies 0.56 Å inwards from a site of Se, with 2 W at 2.19 Å and 1 V at 2.23 Å. The two sites are 2.52 Å apart. The V and the F are 2.23 Å apart.", "largest_moments_μB": ["V 1.19", "W -0.18", "W -0.10", "W -0.08", "Se -0.06", "W -0.06", "Se -0.05"], "Bader_charges_e": ["V +1.34", "F -0.76"], "one_electron_levels_in_the_gap_eV": {"HSE06": ["1.43: up, empty, 48% on W, 26% on Se, 24% on V", "1.67: up, empty, 43% on W, 30% on Se, 25% on V", "2.00: up, empty, 36% on W, 34% on V, 25% on Se, 5% on F", "0.24: down, empty, 62% on W, 30% on Se, 7% on V"]}, "charge_correction_eV": 0.7, "nearest_atoms": ["V -0.02 -0.95 -0.11", "F 0.02 0.95 1.05", "W 1.63 1.90 -0.10", "W -1.60 1.88 -0.10", "Se 1.60 -1.86 1.57", "Se -1.57 -1.85 1.59", "Se -1.60 -1.92 -1.70", "Se 1.63 -1.92 -1.68", "Se 0.01 0.91 -1.77", "Se 3.21 0.93 1.61", "Se -3.20 0.93 1.62", "Se -1.60 3.72 1.62", "W -3.25 -0.95 -0.05", "Se 1.63 3.73 1.63", "W 3.29 -0.97 -0.04", "W -1.61 -3.81 -0.02", "W 1.65 -3.82 -0.02", "W 0.01 4.69 -0.05"]}, {"charge": 0, "method": "HSE06", "net_spin_μB": 0, "structure": "One V lies 0.06 Å along the normal from a site of W, with 1 F at 2.21 Å, 5 Se at 2.46 (×2) and 2.48 (×3) Å and 6 W at 3.23 (×2), 3.27 (×2) and 3.31 (×2) Å. One F lies 0.55 Å inwards from a site of Se, with 2 W at 2.19 Å and 1 V at 2.21 Å. The two sites are 2.52 Å apart. The V and the F are 2.21 Å apart.", "largest_moments_μB": ["V 1.00", "W -0.16", "W -0.16", "W -0.13", "W -0.13", "Se -0.06", "Se -0.06"], "Bader_charges_e": ["V +1.34", "F -0.76"], "one_electron_levels_in_the_gap_eV": {"HSE06": ["1.65: up, empty, 52% on W, 24% on Se, 23% on V", "1.86: up, empty, 42% on W, 31% on Se, 25% on V"], "r²SCAN+rVV10 with spin–orbit coupling": ["1.28 (×2): empty", "1.33 (×2): empty", "1.41 (×2): empty"]}, "nearest_atoms": ["V 0.00 -0.94 -0.10", "F 0.00 0.94 1.06", "W -1.61 1.86 -0.10", "W 1.61 1.86 -0.10", "Se 1.58 -1.85 1.58", "Se -1.58 -1.85 1.58", "Se 1.61 -1.92 -1.69", "Se -1.61 -1.92 -1.69", "Se 0.00 0.89 -1.77", "Se 3.21 0.93 1.61", "Se -3.21 0.93 1.62", "Se -1.61 3.72 1.62", "Se 1.61 3.72 1.62", "W 3.27 -0.95 -0.05", "W -3.27 -0.95 -0.04", "W 1.64 -3.81 -0.02", "W -1.64 -3.81 -0.02", "W 0.00 4.69 -0.05"], "next_states_found": [{"higher_by_eV": {"HSE06": 0.54}, "net_spin_μB": 2, "structure": "One V lies 0.18 Å along the normal and 0.19 Å sideways from a site of W, with 5 Se at 2.40, 2.45, 2.48 (×2) and 2.51 Å and 6 W at 3.12, 3.19, 3.21, 3.41 (×2) and 3.51 Å. One F lies 0.45 Å inwards and 0.29 Å sideways from a site of Se, with 2 W at 2.13 and 2.15 Å. The two sites are 2.52 Å apart. The V and the F are 2.75 Å apart."}]}, {"charge": -1, "method": "HSE06", "net_spin_μB": 1, "structure": "One V lies 0.17 Å along the normal and 0.14 Å sideways from a site of W, with 5 Se at 2.44 (×2), 2.46 and 2.48 (×2) Å and 6 W at 3.18 (×2), 3.29 (×2) and 3.40 (×2) Å. One F lies 0.44 Å inwards and 0.26 Å sideways from a site of Se, with 2 W at 2.14 Å. The two sites are 2.52 Å apart. The V and the F are 2.69 Å apart.", "largest_moments_μB": ["V 1.36"], "Bader_charges_e": ["V +1.33", "F -0.76"], "one_electron_levels_in_the_gap_eV": {"HSE06": ["0.17 (×2): up, filled, 55% on W, 27% on Se, 15% on V", "0.18: down, filled, 53% on W, 33% on Se, 13% on V", "0.25: down, filled, 61% on W, 32% on Se, 6% on V"], "r²SCAN+rVV10 with spin–orbit coupling": ["0.00: filled", "0.47: filled"]}, "charge_correction_eV": 0.76, "nearest_atoms": ["V 0.00 -1.15 -0.22", "F 0.00 1.15 1.18", "W -1.61 1.84 -0.05", "W 1.61 1.85 -0.05", "Se -1.57 -1.90 1.54", "Se 1.57 -1.90 1.54", "Se 1.69 -1.99 -1.77", "Se -1.69 -1.99 -1.77", "Se 0.00 0.81 -1.70", "Se -1.62 3.71 1.64", "Se 1.62 3.71 1.64", "W 1.66 -3.86 -0.06", "W -1.66 -3.86 -0.06", "Se 3.22 0.88 1.63", "Se -3.22 0.88 1.63", "W 3.28 -0.98 -0.05", "W -3.28 -0.98 -0.05", "W 0.00 4.67 -0.03"]}], "lowest_neutral_shapes_of_the_search": [{"method": "r²SCAN+rVV10, roughly, in the small cell", "above_the_lowest_eV": 0.0, "net_spin_μB": 0, "structure": "One V lies on a site of W, with 1 F at 2.21 Å, 5 Se at 2.46 (×2) and 2.48 (×3) Å and 6 W at 3.24 (×2), 3.28 (×2) and 3.33 (×2) Å. One F lies 0.53 Å inwards from a site of Se, with 2 W at 2.20 Å and 1 V at 2.21 Å. The two sites are 2.53 Å apart. The V and the F are 2.21 Å apart."}, {"method": "r²SCAN+rVV10, roughly, in the small cell", "above_the_lowest_eV": 0.74, "net_spin_μB": 2, "structure": "One V lies 0.17 Å along the normal and 0.18 Å sideways from a site of W, with 5 Se at 2.41, 2.46 (×2), 2.49 and 2.51 Å and 6 W at 3.14, 3.21 (×2), 3.40, 3.42 and 3.51 Å. One F lies 0.43 Å inwards and 0.31 Å sideways from a site of Se, with 2 W at 2.13 and 2.15 Å. The two sites are 2.52 Å apart. The V and the F are 2.77 Å apart."}], "run_times": ["r²SCAN+rVV10 single point in our DFT code (48 atoms): 18 s on 4 vCPUs (AMD EPYC).", "r²SCAN+rVV10 rough relaxations of the search, up to eight in turn, in our DFT code, 22 runs (48 atoms): 94 to 2,371 s each on 4 vCPUs (AMD EPYC 9755).", "relaxations with a learned potential, and not DFT (48 atoms): 3 s on one shared H100.", "r²SCAN+rVV10 single point in our DFT code, 5 runs (108 atoms): 47 to 231 s each on 16 vCPUs (AMD EPYC, AMD EPYC 9755, Intel Xeon 6975P-C, Intel Xeon Platinum 8375C).", "r²SCAN+rVV10 relaxation in our DFT code, 11 runs (108 atoms): 139 to 541 s each on 16 vCPUs (AMD EPYC 9755, Intel Xeon 6975P-C).", "HSE06 single point in our DFT code (108 atoms): 17 s on one H200.", "HSE06 relaxation in our DFT code, 10 runs (108 atoms): 18 to 54 s each on one H100.", "HSE06 search for a lower electronic state in our DFT code, 4 runs (108 atoms): 75 to 132 s each on one H100.", "r²SCAN+rVV10 search for a lower electronic state in our DFT code, 3 runs (108 atoms): 448 to 1,418 s each on 16 vCPUs (AMD EPYC 9755, Intel Xeon 6975P-C).", "screened hybrid single point in our DFT code (108 atoms): 36 s on one H200.", "screened hybrid single point with a search for a lower electronic state in our DFT code, 4 runs (108 atoms): 141 to 168 s each on one H100.", "rev-vdW-DF2 single point in our DFT code (108 atoms): 42 s on 16 vCPUs (AMD EPYC).", "rev-vdW-DF2 relaxation with a search for a lower electronic state in our DFT code, 4 runs (108 atoms): 160 to 579 s each on 16 vCPUs (AMD EPYC 9755).", "r²SCAN+rVV10 spin–orbit single point in our DFT code (108 atoms): 15 s on one H200.", "r²SCAN+rVV10 spin–orbit single point with a search for a lower electronic state in our DFT code, 3 runs (108 atoms): 25 to 93 s each on one H100."]}